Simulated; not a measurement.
{"formula": "Tl3Y(BO3)2", "space_group": "P-3m1", "property": "refractive index and optical absorption", "method": {"name": "r²SCAN by independent particles, moved to HSE06's gap, without excitons, local fields, phonons or spin–orbit coupling", "program": "dft", "known_error": "In our tests on 54 crystals with direct gaps over 1.2 eV, it missed the refractive index measured below the gap by 3% on average, while Abbe numbers were about a quarter too high, and absorption near the edge was often only half the measured."}, "notes": ["Local fields, which are strong in a molecule or a molecular ion, would lower the index most along its bonds, and can halve the birefringence. If p, d or f levels of Tl form a band edge, spin–orbit coupling mixes them, which can brighten a weak or forbidden transition, though not one that parity forbids.", "The onsets share the error of HSE06's gap. In our tests on 56 compounds of Tl, Pb or Bi, HSE06 without spin–orbit coupling missed the measured gap by 0.5 eV on average, and was usually too wide.", "Coordinates of k are in the reciprocal axes of the conventional cell.", "The remaining notes are on the crystal's structure and ground state.", "The gap in r²SCAN is typically 20 to 30% too narrow, by our tests.", "With spin–orbit coupling a gap in r²SCAN is usually too narrow, so it needn't be nearer the real one than the gap without."], "caution": "Some of these results are doubtful; see the notes after them.", "structure": {"cell": {"a": 5.467, "c": 7.365}, "sites": [["Tl", "1a", 0, 0, 0], ["Tl", "2d", "1/3", "2/3", 0.2086], ["Y", "1b", 0, 0, 0.5], ["B", "2d", "1/3", "2/3", 0.686], ["O", "6i", 0.1878, 0.8122, 0.6868]], "relaxed_in": "r²SCAN", "starting_structure": "a calculated one from the Alexandria database"}, "values": {"refractive_index_at_long_wavelengths": 2.17, "electronic_permittivity": 4.73, "refractive_index_at_589_nm": 2.29, "refractive_index_at_589_nm_by_polarisation": {"across c": 2.36, "along c": 2.14}, "birefringence_at_long_wavelengths": 0.178, "birefringence_at_589_nm": 0.224, "abbe_number": 13, "onset_of_direct_absorption_at_1_per_μm_eV": 3.54, "onset_above_band_gap_eV": 0.09, "onset_of_direct_absorption_at_10_per_μm_eV": 3.56, "direct_absorption_at_589_nm_per_μm": 0, "efficiency_of_an_ideal_solar_cell_0.5_μm_thick_by_direct_absorption_percent": 1.1}, "ground_state": {"method": "r²SCAN", "program": "dft", "energy_above_hull_meV_per_atom": 43, "magnetic_order": "none"}, "notes_on_the_results": {"notes": ["Every transition is moved up by 0.68 eV, which makes the least direct gap 3.54 eV, as in HSE06. The band gap in HSE06 is 3.45 eV, and without phonons nothing is absorbed between the two.", "The transition across r²SCAN's least direct gap, at a point near k = (0.31, 0, 0.42), is weak: its Kane energy 2|p|²/m is 0.02 eV, as a mean over polarisations (0.03 across c and 0.00 along c). The first transition at that point whose mean Kane energy is 1 eV or more lies 0.29 eV higher. But absorption is strong just above that gap, so the transition across the least direct gap doesn't describe the edge.", "Up to 11 eV, the mean ε₂, smoothed by 0.1 eV, has peaks of 5.9 at 4.4 eV and 5.2 at 7.1 eV.", "Spin–orbit coupling, which is left out, narrows the least direct gap by 0.17 eV, and may move the onsets by as much."]}, "run_times": {"this_property": ["HSE06 single point with band energies (12 atoms, 75 k-points, bands at 9 k-points): 22 s on 16 vCPUs (Intel Xeon).", "r²SCAN single point with independent-particle optics (12 atoms, 100 k-points, 91 bands, k·p interpolation between the k-points): 72 s on 4 vCPUs (Intel Xeon).", "r²SCAN single point with independent-particle optics (12 atoms, 100 k-points, 1 k-point for the optics, 26 empty bands): 14 s on 4 vCPUs (Intel Xeon).", "Together these used 12 vCPU-minutes."]}}